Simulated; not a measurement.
{"formula": "InZrTaO6", "space_group": "P-31c", "property": "elastic stiffness", "method": {"name": "r²SCAN, from the stresses under strains of about 1% with the atoms relaxed, at 0 K", "program": "dft", "known_error": "In our tests of r²SCAN on semiconductors and insulators without moments, the bulk modulus was typically 6% from the measured one (167 crystals), and the shear modulus 4%, mostly too high (57)."}, "notes": ["The constants are the independent ones, in Voigt's notation, with x along a and y in the plane of a and b.", "The first three moduli are a polycrystal's, as Hill's means of Reuss's and Voigt's bounds, and they give the sound speeds and the Debye temperature. The hydrostatic bulk modulus is a single crystal's, in the limit of zero pressure. The minimum conductivity is Cahill's estimate of what vibrations alone would carry in the same solid fully disordered, at high temperature, and isn't the crystal's.", "An elastically stable crystal can still have unstable vibrations.", "The values leave out spin–orbit coupling.", "The remaining notes are on the crystal's structure and ground state.", "In a wide-gap oxide of Ti, V, Nb, Ta, Mo or W, the gap in r²SCAN is typically 0 to 15% below the measured edge of absorption, by our tests."], "values": {"bulk_modulus_GPa": 176, "shear_modulus_GPa": 81.6, "young_modulus_GPa": 212, "poisson_ratio": 0.3, "elastically_stable": true, "elastic_constants_GPa": {"C11": 349, "C12": 163, "C13": 113, "C33": 197, "C44": 77.2, "C15": -3.5}, "density_g_per_cm3": 7.17, "hydrostatic_bulk_modulus_GPa": 166, "bulk_modulus_bounds_GPa": [166, 186], "shear_modulus_bounds_GPa": [80.1, 83.1], "universal_anisotropy_index": 0.3, "bulk_over_shear_modulus": 2.16, "young_moduli_along_x_y_z_GPa": [249, 249, 147], "linear_compressibilities_along_x_y_z_per_TPa": [1.12, 1.12, 3.79], "longitudinal_sound_speed_km_per_s": 6.3, "transverse_sound_speed_km_per_s": 3.37, "mean_sound_speed_km_per_s": 3.77, "debye_temperature_K": 484, "minimum_lattice_thermal_conductivity_W_per_m_K": 1.4}, "structure": {"cell": {"a": 5.332, "c": 9.08}, "sites": [["In", "2b", 0, 0, 0], ["Zr", "2c", "1/3", "2/3", 0.25], ["Ta", "2d", "2/3", "1/3", 0.25], ["O", "12i", 0.0154, 0.3545, 0.6329]], "relaxed_in": "r²SCAN", "starting_structure": "a calculated one from the Alexandria database"}, "ground_state": {"method": "r²SCAN", "program": "dft", "energy_above_hull_meV_per_atom": 106, "magnetic_order": "none"}, "run_times": {"this_property": ["r²SCAN relaxation in a fixed cell for the elastic constants, 5 runs (18 atoms, 96 k-points): from 8 s (1 step) to 28 s (6 steps) on 16 vCPUs (Intel Xeon), summing to 84 s."]}}